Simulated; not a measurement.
{"formula": "SbNS", "space_group": "P2_1/c", "property": "Bader charges", "method": {"name": "r²SCAN+rVV10, with Bader's analysis of the density", "program": "our DFT code", "known_error": "In our tests on over 100 crystals, our DFT code's and VASP's mean charges of an element differed by 0.01 e in the median, and by about 0.3 e at most, in perchlorates, where our DFT code's match a calculation with all the electrons."}, "notes": ["A Bader charge is not an oxidation state: in a salt it's usually smaller, and in an alloy it also counts how the atoms share the space.", "Our own script averages the atoms' charges, and gives any maximum of the density on a bond between two like atoms of a non-metal or metalloid to those atoms.", "The values leave out spin–orbit coupling.", "The remaining notes are on the crystal's structure and ground state.", "The gap in r²SCAN+rVV10 is typically 20 to 30% too narrow, by our tests."], "structure": {"cell": {"a": 8.523, "b": 5.009, "c": 8.61, "beta": 97.03}, "sites": [["Sb", "4e", 0.0964, 0.1656, 0.4107], ["N", "4e", 0.4971, 0.1062, 0.0142], ["S", "4e", 0.1563, 0.6841, 0.7217]], "relaxed_in": "r²SCAN+rVV10", "starting_structure": "a calculated one from the Alexandria database"}, "values": {"mean_charges_e": {"Sb": 0.84, "N": -0.02, "S": -0.82}, "mean_basin_volumes_Å3": {"Sb": 30.3, "N": 18.8, "S": 32.4}}, "ground_state": {"method": "r²SCAN+rVV10", "program": "our DFT code", "energy_above_hull_meV_per_atom": 90, "magnetic_order": "none"}, "notes_on_the_results": {"notes": ["The basins leave out 11% of the cell, where the density is under 0.001 electrons per bohr³."]}, "run_times": {"this_property": ["Our DFT code, r²SCAN+rVV10 single point with Bader charges (12 atoms, 120 k-points): 17 s on 16 vCPUs (AMD EPYC)."]}}